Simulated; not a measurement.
{"subject": "A step of wet etching: the Ge–Si bond of Ge(SiH₃)(OH)₂–SiH₃, attacked in water by HO₂⁻, as an oxidant, with no further water molecules", "context": "The cluster is a free molecule that stands for one site of SiGe, with no lattice to hold it. The etchant is met in the SC-1 clean. Clusters and etchants are crossed systematically, so this needn't be a workable etch, and one step's rate isn't a film's etch rate.", "cluster_smiles": "[OH][Ge:1]([OH])([SiH3])[SiH3:2]", "etchant_smiles": "[O-:3][OH:4]", "numbered_atoms": "1 is the centre, 2 leaves it, and 3 or an atom like it attacks, and parts from 4. Protons on N, O, S and halogens are free to move, so the names are of the starting forms.", "total_charge": -1, "method": {"search": "A learned potential (OrbMol-v2), with a correction for the solvent that we fitted to DFT, searched at random for the complexes, intermediates and saddles, with protons passing directly or by way of the other molecules. It kept only paths on which the named etchant breaks the named bond, though a water may bind the centre too, and which leave the cluster's other bonds whole. So an attack by another of the molecules, on another bond or on a capping group may be faster. Most of that search ran on a quicker network that we taught to copy the potential, which then refined the lowest. A further search sought only a 1,2-shift, in which the oxidant's O binds one end of the bond, and the other end moves on to it as the oxidant splits. All structures are closed shells, so no path by way of radicals, or of the solid's own electrons and holes, was searched.", "structures_and_vibrations": "B3LYP-D4 in PySCF, in a C-PCM continuum of water with SMD's radii (but at least 2 Å for metals), then converged the lowest candidates, followed each saddle downhill to both its ends by relaxations in short steps, and gave the vibrations, by differences of its forces. Its basis is def2-SVP on H to F, and def2-TZVP on heavier atoms without the main groups' f functions, with diffuse functions on N, chalcogens and halogens. Every structure, vibration and energy here is from DFT or beyond. ", "energies": "Final energies are single points by PySCF, in the def2-TZVPD basis with density fitting, in SMD's continuum of water at 25 °C, with SMD18's radii for Br and I and at least 2 Å for each metal. Elements past Kr have def2's scalar-relativistic core potentials, and there is no other relativity, no spin–orbit coupling and no counterpoise correction. The second continuum is C-PCM, with 1.2 times the van der Waals radii (1.32 Å for H, and at least 2.4 Å for metals) and no surface tensions. The values in a vacuum are on the same structures. There most ions with two or more negative charges don't bind their last electrons, which only the basis holds in. CCSD(T) is a composite estimate of its basis limit in a vacuum, with ωB97M-V's solvation energy added: Hartree–Fock in quadruple zeta, MP2's correlation extrapolated from triple and quadruple zeta (both by PySCF), and Psi4's DLPNO-CCSD(T) less its local MP2 in triple zeta, with its normal cut-offs, but for a tight one on pairs and looser ones on triples. The bases are jun-cc-pV(n+d)Z for H, B to F and Al to Cl, cc-pwCVnZ for the d block, and aug-cc-pwCVnZ less its highest diffuse shell for the heavier p block, with core potentials from Cu on. The d block's outer cores and the heavier p block's d shells are correlated, and other cores are frozen. On 14 small reactions of ours, the local approximation was 0.014 eV (0.6% of their mean size) from canonical CCSD(T) on average, and at most 0.04 eV (3%), and bound every complex a little too weakly.", "charges_and_bond_orders": "Charges, Wiberg's bond orders (both in intrinsic atomic orbitals) and frontier levels are ωB97M-V's in SMD. Atoms are numbered by their lines in that point's own structure, and angles are in degrees.", "free_energies": "A free energy adds to each method's energy the zero-point and thermal terms of a rigid rotor and harmonic oscillator, with Grimme's free-rotor entropy for soft modes, at 1 mol/L. Each state is the lowest arrangement that was found for it, with no symmetry number or entropy of conformers, so values are for one bond. Changes of conformer and of hydrogen bonds, the moves of protons away from an intermediate's centre or within the reactants' and products' complexes, and a metal's uptake of water are all taken to be fast.", "barriers_and_rates": "The barrier is the largest rise in free energy along the path, from the separate reactants, their complex, or any intermediate that is reached before that rise's top. B3LYP-D4, with estimated thermal terms, judges which minima off the path are so reached. But where such a minimum seemed deep enough to raise the barrier, and its way in lay within about 30 kJ/mol of that top, ωB97M-V at 25 °C settles it for all methods. Every method's barrier is along the path that is lowest by ωB97M-V, which needn't be its own lowest. Rates are Eyring's, with no tunnelling or recrossing. The continuum is that of pure water at 25 °C at every temperature, which is a rough stand-in for a hot or concentrated bath, and its own entropy is counted in the energy. Bringing molecules together costs a gas's entropy here, so a barrier from the separate reactants probably grows too fast with temperature, by roughly 15 kJ/mol in 100 K, and these rates give no reliable activation energy."}, "known_errors": "These calculations missed their check against measurements, in every method. On 31 measured rates of molecules in water, ωB97M-V's barriers are 13 kJ/mol (17%) off on average, which is over a hundredfold in rate. It orders 49 of 53 clearly different pairs of molecules' rates rightly, but its differences are about as far off as the measured ones are large. Against 19 etch rates of Si, Ge and their compounds, each taken as one site's barrier, it's 27 kJ/mol (30%) off, and orders only 16 of 21 clear pairs rightly, so it doesn't predict selectivities. Its 22 activation energies are 30 kJ/mol (51%) too low on average. No molecule tested an oxidation, fluoride's attack on Si, or any bond of Si or Ge but Si–O, and nothing tested HfO₂, ZrO₂, a low-k film or any III–V compound but AlN. For bonds of Ge, ωB97M-V rightly makes SiGe slower than Si in TMAH, but with a barrier 40 kJ/mol (46%) too high. That of Ge in H₂O₂ is 57 (83%) too high, which wrongly makes it slower than Si there, though it really etches far faster. The continuum alone hydrates a small ion too weakly, so with few waters the separate reactants lie too high, by tens of kJ/mol where there are none, and the levels above them are too low. The barrier can still be much higher, with so little water to carry a proton or hydrate the group that leaves. In our oxidations by peroxides, ωB97M-V is on average 14 kJ/mol (about 12% of the barrier) above CCSD(T) at 100 highest saddles whose O–O is over 1.7 Å, by up to 49, but on average level with it at 292 shorter ones. So a barrier with a long O–O is probably too high, and its choice between two mechanisms with unlike O–O lengths is unreliable. The products' complex is the lowest oxidised form that was found, which may lie further steps beyond the last saddle. In our own tests, three new searches in place of the one, with an earlier and less thorough way of following them up, moved 102 barriers by 4 kJ/mol (6%) on average, 13 of them by over 10, and by at most 26. Converging and vibrating the structures again in a triple-zeta basis on every atom moved 21 smaller cases' barriers by 1.2 kJ/mol (1.4%) on average, and by at most 4. The forces leave out the grid's response. Adding it, on a finer grid, moved 34 structures' free energies by 0.3 kJ/mol on average (0.4% of a typical barrier), and by at most 3.", "separate_reactants": {"about": "The zero of every level is the cluster alone at 1 mol/L, and the etchant together with its waters at 1 mol/L, each in the continuum.", "cluster": {"centre": "Ge2", "centre's_charge": 0.85, "centre's_neighbours": [{"atoms": "Ge2–Si5", "group": "SiH₃, which leaves", "length_ang": 2.409, "bond_order": 0.93, "charge": 0.41}, {"atoms": "Ge2–O1", "group": "OH", "length_ang": 1.83, "bond_order": 0.74, "charge": -0.89, "hydrogen_bonds_accepted": 0, "angle_from_the_leaving_atom": 109}, {"atoms": "Ge2–O3", "group": "OH", "length_ang": 1.83, "bond_order": 0.74, "charge": -0.89, "hydrogen_bonds_accepted": 0, "angle_from_the_leaving_atom": 110}, {"atoms": "Ge2–Si4", "group": "SiH₃", "length_ang": 2.398, "bond_order": 0.96, "charge": 0.44, "angle_from_the_leaving_atom": 123}], "highest_filled_eV": -9.511, "lowest_empty_eV": 0.824}, "etchant_with_its_waters": {"molecules": "HO₂⁻", "highest_filled_eV": -8.118}}, "mechanism": "oxidation in several steps", "lowest_path_found": [{"point": "the reactants' complex", "molecules": "GeSi₂H₇O₂⁻ + H₂O₂", "free_energy_at_25_C_kJ_per_mol": {"ωB97M-V": -0.6, "PBE0-D3(BJ)": -10.6, "r²SCAN-D4": -18.9, "LC-ωPBE-D3(BJ)": 0.3, "CCSD(T)": -7.7, "ωB97M-V in C-PCM": -21.3}, "energy_without_thermal_terms_by_ωB97M-V_kJ_per_mol": -46.4, "centre": "Ge2", "centre's_charge": 0.87, "centre's_neighbours": [{"atoms": "Ge2–Si5", "group": "SiH₃, which leaves", "length_ang": 2.417, "bond_order": 0.91, "charge": 0.35}, {"atoms": "Ge2–O1", "group": "O", "length_ang": 1.751, "bond_order": 0.98, "charge": -1.08, "hydrogen_bonds_accepted": 1, "angle_from_the_leaving_atom": 112}, {"atoms": "Ge2–O3", "group": "OH", "length_ang": 1.876, "bond_order": 0.63, "charge": -0.87, "hydrogen_bonds_accepted": 1, "angle_from_the_leaving_atom": 106}, {"atoms": "Ge2–Si4", "group": "SiH₃", "length_ang": 2.412, "bond_order": 0.92, "charge": 0.38, "angle_from_the_leaving_atom": 117}]}, {"point": "saddle 1", "what": "Between the two ends of its descents, Si5–O7 forms.", "unstable_mode_per_cm": "100i", "that_mode_mostly_changes": ["Si5–O7"], "free_energy_at_25_C_kJ_per_mol": {"ωB97M-V": 1.5, "PBE0-D3(BJ)": -0.6, "r²SCAN-D4": -9.0, "LC-ωPBE-D3(BJ)": 5.7, "CCSD(T)": 3.8, "ωB97M-V in C-PCM": -19.5}, "energy_without_thermal_terms_by_ωB97M-V_kJ_per_mol": -47.4, "centre": "Ge2", "centre's_charge": 0.83, "centre's_neighbours": [{"atoms": "Ge2–Si5", "group": "SiH₃, which leaves", "length_ang": 2.404, "bond_order": 0.93, "charge": 0.44}, {"atoms": "Ge2–O1", "group": "OH", "length_ang": 1.817, "bond_order": 0.78, "charge": -0.94, "hydrogen_bonds_accepted": 0, "angle_from_the_leaving_atom": 105}, {"atoms": "Ge2–O3", "group": "OH", "length_ang": 1.842, "bond_order": 0.72, "charge": -0.9, "hydrogen_bonds_accepted": 0, "angle_from_the_leaving_atom": 110}, {"atoms": "Ge2–Si4", "group": "SiH₃", "length_ang": 2.4, "bond_order": 0.95, "charge": 0.42, "angle_from_the_leaving_atom": 124}], "other_changing_bonds": [{"atoms": "Si5–O7", "length_ang": 2.526, "bond_order": 0.12}]}, {"point": "intermediate 1", "what": "an intermediate with the bond whole", "molecules": "GeSi₂H₉O₄⁻", "free_energy_at_25_C_kJ_per_mol": {"ωB97M-V": -40.0, "PBE0-D3(BJ)": -38.2, "r²SCAN-D4": -45.5, "LC-ωPBE-D3(BJ)": -23.3, "CCSD(T)": -40.0, "ωB97M-V in C-PCM": -66.9}, "energy_without_thermal_terms_by_ωB97M-V_kJ_per_mol": -84.5, "centre": "Ge2", "centre's_charge": 0.62, "centre's_neighbours": [{"atoms": "Ge2–Si5", "group": "SiH₃(O), which leaves", "length_ang": 2.69, "bond_order": 0.58, "charge": 0.76}, {"atoms": "Ge2–O1", "group": "OH", "length_ang": 1.895, "bond_order": 0.68, "charge": -0.93, "hydrogen_bonds_accepted": 0, "angle_from_the_leaving_atom": 113}, {"atoms": "Ge2–O3", "group": "OH", "length_ang": 1.895, "bond_order": 0.68, "charge": -0.93, "hydrogen_bonds_accepted": 0, "angle_from_the_leaving_atom": 114}, {"atoms": "Ge2–Si4", "group": "SiH₃", "length_ang": 2.447, "bond_order": 0.95, "charge": 0.34, "angle_from_the_leaving_atom": 133}]}, {"point": "held point 1", "what": "No lower saddle was found for this part, in which Ge2–Si5 breaks. In its place this is the structure relaxed with Ge2–Si5 held apart, from which DFT falls to the bonded side when it's let go.", "force_left_on_that_bond_eV_per_ang": 0.15, "free_energy_at_25_C_kJ_per_mol": {"ωB97M-V": -32.0, "PBE0-D3(BJ)": -17.1, "r²SCAN-D4": -26.3, "LC-ωPBE-D3(BJ)": -0.5, "CCSD(T)": -30.5, "ωB97M-V in C-PCM": -56.5}, "energy_without_thermal_terms_by_ωB97M-V_kJ_per_mol": -70.5, "centre": "Ge2", "centre's_charge": 0.35, "centre's_neighbours": [{"atoms": "Ge2–Si5", "group": "SiH₃(O), which leaves", "length_ang": 3.905, "bond_order": 0.07, "charge": 0.99}, {"atoms": "Ge2–O1", "group": "OH", "length_ang": 1.933, "bond_order": 0.67, "charge": -0.95, "hydrogen_bonds_accepted": 0, "angle_from_the_leaving_atom": 109}, {"atoms": "Ge2–O3", "group": "OH", "length_ang": 1.933, "bond_order": 0.67, "charge": -0.94, "hydrogen_bonds_accepted": 0, "angle_from_the_leaving_atom": 88}, {"atoms": "Ge2–Si4", "group": "SiH₃", "length_ang": 2.491, "bond_order": 0.96, "charge": 0.3, "angle_from_the_leaving_atom": 159}]}, {"point": "intermediate 2", "what": "an intermediate with the bond broken and nothing in its place", "molecules": "GeSiH₅O₂⁻ + SiH₄O₂", "free_energy_at_25_C_kJ_per_mol": {"ωB97M-V": -47.4, "PBE0-D3(BJ)": -34.2, "r²SCAN-D4": -47.4, "LC-ωPBE-D3(BJ)": -14.2, "CCSD(T)": -46.5, "ωB97M-V in C-PCM": -79.5}, "energy_without_thermal_terms_by_ωB97M-V_kJ_per_mol": -96.5, "centre": "Ge2", "centre's_charge": 0.37, "centre's_neighbours": [{"atoms": "Ge2–Si5", "group": "SiH₃(O), which leaves", "length_ang": 5.031, "bond_order": 0, "charge": 1.02}, {"atoms": "Ge2–O1", "group": "OH", "length_ang": 1.967, "bond_order": 0.61, "charge": -0.84, "hydrogen_bonds_accepted": 1, "angle_from_the_leaving_atom": 53}, {"atoms": "Ge2–O3", "group": "OH", "length_ang": 1.914, "bond_order": 0.69, "charge": -0.93, "hydrogen_bonds_accepted": 0, "angle_from_the_leaving_atom": 43}, {"atoms": "Ge2–Si4", "group": "SiH₃", "length_ang": 2.515, "bond_order": 0.95, "charge": 0.27, "angle_from_the_leaving_atom": 91}]}, {"point": "saddle 2", "what": "Between the two ends of its descents, Ge2–O7 forms and O6–O7 breaks.", "unstable_mode_per_cm": "285i", "that_mode_mostly_changes": ["O6–O7", "Ge2–O7"], "free_energy_at_25_C_kJ_per_mol": {"ωB97M-V": -10.5, "PBE0-D3(BJ)": -4.4, "r²SCAN-D4": -32.6, "LC-ωPBE-D3(BJ)": 29.5, "CCSD(T)": -15.0, "ωB97M-V in C-PCM": -37.7}, "energy_without_thermal_terms_by_ωB97M-V_kJ_per_mol": -48.5, "centre": "Ge2", "centre's_charge": 0.39, "centre's_neighbours": [{"atoms": "Ge2–Si5", "group": "SiH₃(O), which leaves", "length_ang": 4.894, "bond_order": 0, "charge": 1.03}, {"atoms": "Ge2–O1", "group": "OH", "length_ang": 1.921, "bond_order": 0.67, "charge": -0.94, "hydrogen_bonds_accepted": 0, "angle_from_the_leaving_atom": 68}, {"atoms": "Ge2–O3", "group": "OH", "length_ang": 1.921, "bond_order": 0.67, "charge": -0.94, "hydrogen_bonds_accepted": 0, "angle_from_the_leaving_atom": 101}, {"atoms": "Ge2–Si4", "group": "SiH₃", "length_ang": 2.489, "bond_order": 0.94, "charge": 0.3, "angle_from_the_leaving_atom": 157}, {"atoms": "Ge2–O7", "group": "OH(O)", "length_ang": 2.777, "bond_order": 0.12, "charge": -0.41, "hydrogen_bonds_accepted": 0, "angle_from_the_leaving_atom": 22}], "other_changing_bonds": [{"atoms": "O6–O7", "length_ang": 1.565, "bond_order": 0.9}]}, {"point": "the products' complex", "molecules": "GeSi₂H₉O₄⁻", "free_energy_at_25_C_kJ_per_mol": {"ωB97M-V": -484.3, "PBE0-D3(BJ)": -460.4, "r²SCAN-D4": -483.8, "LC-ωPBE-D3(BJ)": -471.9, "CCSD(T)": -482.0, "ωB97M-V in C-PCM": -511.5}, "energy_without_thermal_terms_by_ωB97M-V_kJ_per_mol": -538.8, "centre": "Ge2", "centre's_charge": 1.32, "centre's_neighbours": [{"atoms": "Ge2–Si5", "group": "SiH₃(O), which leaves", "length_ang": 3.287, "bond_order": 0, "charge": 1.01}, {"atoms": "Ge2–O1", "group": "OH", "length_ang": 1.835, "bond_order": 0.69, "charge": -0.91, "hydrogen_bonds_accepted": 0}, {"atoms": "Ge2–O3", "group": "OH", "length_ang": 1.921, "bond_order": 0.57, "charge": -0.96, "hydrogen_bonds_accepted": 0}, {"atoms": "Ge2–Si4", "group": "SiH₃", "length_ang": 2.391, "bond_order": 0.89, "charge": 0.36}, {"atoms": "Ge2–O6", "group": "O(Si)", "length_ang": 1.989, "bond_order": 0.45, "charge": -1.05, "hydrogen_bonds_accepted": 0}, {"atoms": "Ge2–O7", "group": "OH", "length_ang": 1.839, "bond_order": 0.68, "charge": -0.9, "hydrogen_bonds_accepted": 0}]}], "barrier": {"at_25_C_kJ_per_mol": {"ωB97M-V": 36.9, "PBE0-D3(BJ)": 33.8, "r²SCAN-D4": 19.2, "LC-ωPBE-D3(BJ)": 52.9, "CCSD(T)": 31.4, "ωB97M-V in C-PCM": 41.8}, "range_over_the_methods_kJ_per_mol": 33.7, "that_range_as_percent_of_ωB97M-V's_barrier": 91, "by_ωB97M-V_it_runs": "from intermediate 2 to saddle 2", "its_parts_by_ωB97M-V_kJ_per_mol": {"energy_in_a_vacuum": 67.3, "the_continuum": -19.3, "zero_point_energy": -8.2, "thermal_enthalpy": 2.4, "minus_T_times_entropy": -5.3}, "the_same_rise_by_the_structures'_B3LYP-D4_kJ_per_mol": 31.6}, "rates": [{"celsius": 25, "barrier_by_ωB97M-V_kJ_per_mol": 36.9, "log10_of_the_rate_per_second_with_1_mol_per_L_of_etchant": {"ωB97M-V": 6.3, "PBE0-D3(BJ)": 6.9, "r²SCAN-D4": 9.4, "LC-ωPBE-D3(BJ)": 3.5, "CCSD(T)": 7.3, "ωB97M-V in C-PCM": 5.5}}, {"celsius": 80, "barrier_by_ωB97M-V_kJ_per_mol": 36.0, "log10_of_the_rate_per_second_with_1_mol_per_L_of_etchant": {"ωB97M-V": 7.5, "PBE0-D3(BJ)": 7.9, "r²SCAN-D4": 10.1, "LC-ωPBE-D3(BJ)": 5.1, "CCSD(T)": 8.3, "ωB97M-V in C-PCM": 6.8}}], "another_path": {"mechanism": "oxidation in several steps", "points": ["the reactants' complex", "saddle 1", "intermediate 1", {"point": "saddle 3", "what": "Between the two ends of its descents, Ge2–O6 forms, Ge2–Si5 breaks and O6–O7 breaks.", "unstable_mode_per_cm": "345i", "that_mode_mostly_changes": ["O6–O7", "Ge2–O6"], "free_energy_at_25_C_kJ_per_mol": {"ωB97M-V": -8.8, "PBE0-D3(BJ)": -18.7, "r²SCAN-D4": -48.3, "LC-ωPBE-D3(BJ)": 17.2, "CCSD(T)": -18.8, "ωB97M-V in C-PCM": -36.7}, "energy_without_thermal_terms_by_ωB97M-V_kJ_per_mol": -49.5, "centre": "Ge2", "centre's_charge": 0.69, "centre's_neighbours": [{"atoms": "Ge2–Si5", "group": "SiH₃(O), which leaves", "length_ang": 2.669, "bond_order": 0.48, "charge": 0.78}, {"atoms": "Ge2–O1", "group": "OH", "length_ang": 1.879, "bond_order": 0.68, "charge": -0.92, "hydrogen_bonds_accepted": 0, "angle_from_the_leaving_atom": 107}, {"atoms": "Ge2–O3", "group": "OH", "length_ang": 1.873, "bond_order": 0.69, "charge": -0.92, "hydrogen_bonds_accepted": 0, "angle_from_the_leaving_atom": 117}, {"atoms": "Ge2–Si4", "group": "SiH₃", "length_ang": 2.43, "bond_order": 0.95, "charge": 0.36, "angle_from_the_leaving_atom": 131}, {"atoms": "Ge2–O6", "group": "O(O)(Si)", "length_ang": 2.605, "bond_order": 0.17, "charge": -0.59, "hydrogen_bonds_accepted": 0, "angle_from_the_leaving_atom": 38}], "other_changing_bonds": [{"atoms": "O6–O7", "length_ang": 1.601, "bond_order": 0.84}]}, "the products' complex"], "barrier_at_25_C_kJ_per_mol": {"ωB97M-V": 38.6, "PBE0-D3(BJ)": 19.4, "r²SCAN-D4": 9.9, "LC-ωPBE-D3(BJ)": 40.6, "CCSD(T)": 27.7, "ωB97M-V in C-PCM": 42.8}}, "ways_into_side_wells": [{"from": "the reactants' complex", "to": "an adduct", "point": "saddle 4", "what": "Between the two ends of its descents, Ge2–O6 forms.", "unstable_mode_per_cm": "73i", "that_mode_mostly_changes": ["Ge2–O6"], "free_energy_at_25_C_kJ_per_mol": {"ωB97M-V": 10.5, "PBE0-D3(BJ)": 10.6, "r²SCAN-D4": 1.6, "LC-ωPBE-D3(BJ)": 14.8, "CCSD(T)": 13.0, "ωB97M-V in C-PCM": -6.7}, "energy_without_thermal_terms_by_ωB97M-V_kJ_per_mol": -36.3, "centre": "Ge2", "centre's_charge": 0.87, "centre's_neighbours": [{"atoms": "Ge2–Si5", "group": "SiH₃, which leaves", "length_ang": 2.404, "bond_order": 0.93, "charge": 0.39}, {"atoms": "Ge2–O1", "group": "OH", "length_ang": 1.842, "bond_order": 0.72, "charge": -0.9, "hydrogen_bonds_accepted": 0, "angle_from_the_leaving_atom": 110}, {"atoms": "Ge2–O3", "group": "OH", "length_ang": 1.823, "bond_order": 0.73, "charge": -0.94, "hydrogen_bonds_accepted": 0, "angle_from_the_leaving_atom": 110}, {"atoms": "Ge2–Si4", "group": "SiH₃", "length_ang": 2.403, "bond_order": 0.94, "charge": 0.4, "angle_from_the_leaving_atom": 119}, {"atoms": "Ge2–O6", "group": "O(O)", "length_ang": 2.857, "bond_order": 0.08, "charge": -0.7, "hydrogen_bonds_accepted": 1, "angle_from_the_leaving_atom": 76}]}, {"from": "intermediate 1", "to": "an adduct", "point": "saddle 5", "what": "Between the two ends of its descents, Ge2–O7 forms and Si5–O7 breaks.", "unstable_mode_per_cm": "101i", "that_mode_mostly_changes": ["Si5–O7"], "free_energy_at_25_C_kJ_per_mol": {"ωB97M-V": -0.4, "PBE0-D3(BJ)": 1.3, "r²SCAN-D4": -8.6, "LC-ωPBE-D3(BJ)": 7.6, "CCSD(T)": 4.6, "ωB97M-V in C-PCM": -24.6}, "energy_without_thermal_terms_by_ωB97M-V_kJ_per_mol": -53.8, "centre": "Ge2", "centre's_charge": 0.85, "centre's_neighbours": [{"atoms": "Ge2–Si5", "group": "SiH₃(O), which leaves", "length_ang": 2.375, "bond_order": 0.92, "charge": 0.46}, {"atoms": "Ge2–O1", "group": "OH", "length_ang": 1.853, "bond_order": 0.69, "charge": -0.91, "hydrogen_bonds_accepted": 0, "angle_from_the_leaving_atom": 116}, {"atoms": "Ge2–O3", "group": "OH", "length_ang": 1.837, "bond_order": 0.71, "charge": -0.92, "hydrogen_bonds_accepted": 0, "angle_from_the_leaving_atom": 109}, {"atoms": "Ge2–Si4", "group": "SiH₃", "length_ang": 2.399, "bond_order": 0.94, "charge": 0.4, "angle_from_the_leaving_atom": 119}, {"atoms": "Ge2–O7", "group": "O(O)(Si)", "length_ang": 2.658, "bond_order": 0.12, "charge": -0.66, "hydrogen_bonds_accepted": 0, "angle_from_the_leaving_atom": 56}], "other_changing_bonds": [{"atoms": "Si5–O7", "length_ang": 2.36, "bond_order": 0.15}]}], "net_reaction": {"about": "That bond's reaction with the neutral reagent, between separate molecules in the continuum with no explicit water, each at 1 mol/L but for water, which is pure. The path's own products may differ from these, as by taking up water. Against eight measured equilibria, ωB97M-V's net reactions are 28 kJ/mol (109%) too favourable for the four in which HF replaces a borate's OH, and 6 (47%) off on average for the rest.", "smiles": "OO + [OH][Ge]([OH])([SiH3])[SiH3] >> O + [OH][Ge]([OH])([SiH3])[O][SiH3]", "free_energy_at_25_C_kJ_per_mol": {"ωB97M-V": -456.6, "PBE0-D3(BJ)": -434.8, "r²SCAN-D4": -448.8, "LC-ωPBE-D3(BJ)": -449.6, "CCSD(T)": -465.3, "ωB97M-V in C-PCM": -457.1}, "energy_without_thermal_terms_by_ωB97M-V_kJ_per_mol": -472.5}, "starts_in_the_search": 18814, "series": ["Ge–SiH₃, with OH or SiH₃ on the centre, in which what changes is the number of SiH₃ groups on the centre", "Ge(SiH₃)–SiH₃, with H or OH on the centre, in which what changes is the number of OH groups on the centre", "Ge(SiH₃)–SiH₃, with OH or F on the centre, in which what changes is the number of F groups on the centre", "M(OH)₂ with two M′H₃ groups, one of which leaves, in which what changes is the elements M and M′", "Ge(SiH₃)(OH)₂–SiH₃ with each etchant"], "structures_ang": {"the separate cluster": ["O -0.869 -1.745 0.795", "Ge -0.064 -0.153 0.389", "O 0.074 0.758 1.970", "Si 2.197 -0.765 -0.128", "Si -1.464 1.079 -1.136", "H -1.830 -1.659 0.901", "H -0.764 1.171 2.234", "H 2.761 -1.532 1.010", "H 2.994 0.466 -0.354", "H 2.204 -1.599 -1.355", "H -0.835 2.392 -1.423", "H -1.609 0.303 -2.392", "H -2.795 1.282 -0.510"], "the reactants' complex": ["O -0.685 0.816 1.504", "Ge 0.133 0.360 0.025", "O -1.171 -0.676 -0.839", "Si 0.517 2.243 -1.433", "Si 1.995 -1.131 0.420", "O -2.079 -1.164 2.202", "O -2.985 -1.267 1.071", "H -1.502 -0.313 1.966", "H -0.814 -1.283 -1.506", "H 1.524 3.164 -0.843", "H -0.753 2.991 -1.635", "H 1.017 1.786 -2.758", "H 2.471 -1.748 -0.847", "H 1.580 -2.213 1.352", "H 3.126 -0.383 1.032", "H -2.372 -1.183 0.290"], "saddle 1": ["O -0.967 -0.652 -1.508", "Ge -0.212 -0.625 0.144", "O -1.602 -0.437 1.339", "Si 0.577 -2.839 0.628", "Si 1.184 1.331 0.178", "O -1.551 2.489 -1.222", "O -0.348 1.848 -1.763", "H -0.815 0.309 -1.802", "H -1.978 0.457 1.306", "H 1.090 -2.897 2.021", "H -0.531 -3.816 0.474", "H 1.674 -3.189 -0.310", "H 0.485 2.579 0.581", "H 2.100 1.431 -0.984", "H 2.110 1.077 1.339", "H -1.215 2.934 -0.423"], "intermediate 1": ["O 2.127 1.294 0.707", "Ge 0.881 0.406 -0.411", "O 2.084 -0.482 -1.575", "Si 0.469 2.309 -1.893", "Si -0.761 -1.241 0.941", "O -1.678 -2.414 1.940", "O -3.108 -2.268 1.689", "H 2.242 0.785 1.524", "H 2.185 -1.403 -1.291", "H -0.305 1.906 -3.104", "H 1.723 2.958 -2.381", "H -0.331 3.375 -1.219", "H -1.245 -1.690 -0.389", "H 0.494 -1.796 1.521", "H -1.377 -0.005 1.491", "H -3.401 -1.735 2.450"], "held point 1": ["O -2.450 -0.513 1.366", "Ge -1.399 -0.211 -0.229", "O -1.217 1.703 -0.031", "Si -3.441 0.041 -1.632", "Si 2.390 -0.527 0.661", "O 3.979 -0.537 1.274", "O 4.737 0.472 0.548", "H -1.861 -0.871 2.048", "H -0.322 1.880 0.296", "H -3.141 0.560 -3.006", "H -4.484 0.968 -1.081", "H -4.154 -1.257 -1.864", "H 1.749 -1.546 1.518", "H 1.813 0.822 0.842", "H 2.422 -0.908 -0.767", "H 5.380 -0.075 0.058"], "intermediate 2": ["O -1.820 0.469 -0.382", "Ge -1.731 -1.389 -1.022", "O 0.108 -1.315 -1.549", "Si -1.307 -2.202 1.320", "Si 2.078 1.880 -0.684", "O 0.186 1.375 0.897", "O 1.308 0.702 0.249", "H -0.625 1.016 0.362", "H -2.076 1.050 -1.114", "H -1.082 -3.684 1.355", "H -0.115 -1.622 2.023", "H -2.457 -1.979 2.257", "H 3.204 1.135 -1.291", "H 1.149 2.400 -1.712", "H 2.557 2.980 0.182", "H 0.624 -0.816 -0.891"], "saddle 2": ["O -0.139 -1.267 1.032", "Ge 0.225 -1.001 -0.835", "O 2.143 -1.069 -0.737", "Si 0.043 -3.432 -1.339", "Si -0.723 3.202 1.486", "O -0.355 3.236 -0.151", "O -0.025 1.743 -0.485", "H -0.337 -0.403 1.423", "H 2.480 -0.161 -0.757", "H 0.818 -4.328 -0.421", "H 0.516 -3.763 -2.720", "H -1.371 -3.920 -1.281", "H 0.422 2.684 2.271", "H -1.921 2.367 1.737", "H -0.987 4.623 1.818", "H -0.791 1.491 -1.040"], "the products' complex": ["O 2.229 -0.648 -0.664", "Ge 0.462 -0.160 -0.761", "O 0.571 -0.155 -2.679", "Si -0.305 2.099 -0.595", "Si -0.671 -0.766 2.264", "O 0.449 -0.225 1.227", "O -0.701 -1.584 -0.739", "H 2.444 -0.765 0.274", "H 1.018 -0.949 -3.010", "H -1.563 2.126 0.196", "H -0.563 2.745 -1.909", "H 0.715 2.903 0.128", "H -2.059 -0.365 1.890", "H -0.675 -2.252 2.410", "H -0.411 -0.205 3.623", "H -0.941 -1.799 -1.654"], "saddle 3": ["O -0.660 -1.646 1.852", "Ge -0.373 -0.118 0.795", "O -2.004 0.774 1.022", "Si 0.970 1.142 2.381", "Si 0.181 -0.988 -1.666", "O 0.074 0.736 -1.625", "O 0.310 1.482 -3.021", "H -1.036 -2.363 1.318", "H 0.463 0.716 -3.610", "H 0.315 1.259 3.715", "H 2.297 0.496 2.582", "H 1.216 2.521 1.874", "H -1.018 -1.879 -1.580", "H 1.362 -1.724 -1.121", "H 0.468 -1.050 -3.158", "H -2.566 0.643 0.243"], "saddle 4": ["O -1.732 2.002 -0.510", "Ge -0.665 0.521 -0.267", "O -1.891 -0.827 -0.319", "Si 0.189 0.869 1.952", "Si 0.870 0.287 -2.102", "O 0.310 -2.153 -0.018", "O 0.347 -2.534 1.407", "H -2.093 2.046 -1.409", "H -1.246 -1.593 -0.213", "H 1.512 0.214 2.105", "H 0.351 2.327 2.192", "H -0.755 0.320 2.958", "H 2.263 0.248 -1.588", "H 0.750 1.434 -3.044", "H 0.581 -0.967 -2.843", "H 1.209 -2.196 1.699"], "saddle 5": ["O 1.365 -1.131 -2.018", "Ge 0.453 -0.216 -0.691", "O -0.747 0.704 -1.736", "Si 2.092 1.328 0.136", "Si -0.751 -1.546 0.866", "O -2.232 1.275 0.525", "O -1.072 0.760 1.256", "H 0.853 -1.889 -2.338", "H -2.898 0.572 0.638", "H 3.358 1.273 -0.644", "H 2.406 1.013 1.555", "H 1.552 2.711 0.064", "H -0.471 -2.997 0.540", "H -2.231 -1.474 0.720", "H -0.237 -1.427 2.254", "H -1.440 1.044 -1.127"]}, "run_times": ["search by a learned potential (OrbMol-v2) plus a model of solvation, 3 runs (13 to 16 atoms): 35 to 1,026 s each on 16 vCPUs (AMD EPYC).", "convergence of saddles, with the descents to their ends, by B3LYP-D4 in C-PCM water, in PySCF, 7 runs (16 atoms): 271 to 1,115 s each on 8 vCPUs (AMD EPYC, Intel Xeon).", "relaxation of the lowest candidates by B3LYP-D4 in C-PCM water, in PySCF, 4 runs (16 atoms): 120 to 257 s each on 8 vCPUs (AMD EPYC, Intel Xeon).", "search by a learned potential (OrbMol-v2) plus a model of solvation, 2 runs (16 atoms): 217 to 289 s each on 32 vCPUs (AMD EPYC).", "vibrations by B3LYP-D4 in C-PCM water, in PySCF, 13 runs (13 to 16 atoms): 110 to 328 s each on 16 vCPUs (AMD EPYC, Intel Xeon).", "def2-TZVPD single points in PySCF, in four functionals in SMD water, and in ωB97M-V also in C-PCM and a vacuum, 17 runs (3 to 16 atoms): 17 to 308 s each on 4 vCPUs (AMD EPYC, Intel Xeon).", "relaxation of the lowest candidates by B3LYP-D4 in C-PCM water, in PySCF, 5 runs (3 to 14 atoms): 15 to 191 s each on 4 vCPUs (AMD EPYC).", "search by a learned potential (OrbMol-v2) plus a model of solvation, 3 runs (3 to 4 atoms): 10 to 60 s each on 4 vCPUs (AMD EPYC).", "vibrations by B3LYP-D4 in C-PCM water, in PySCF, 3 runs (3 to 4 atoms): 7 to 13 s each on 4 vCPUs (AMD EPYC)."]}